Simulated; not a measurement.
{"formula": "BaPd4P2", "space_group": "Cmmm", "property": "Bader charges", "method": {"name": "r²SCAN, with Bader's analysis of the density", "program": "our DFT code", "known_error": "In our tests on over 100 crystals, our DFT code's and VASP's mean charges of an element differed by 0.01 e in the median, and by about 0.3 e at most, in perchlorates, where our DFT code's match a calculation with all the electrons."}, "notes": ["A Bader charge is not an oxidation state: in a salt it's usually smaller, and in an alloy it also counts how the atoms share the space.", "Our own script averages the atoms' charges, and gives any maximum of the density on a bond between two like atoms of a non-metal or metalloid to those atoms.", "Electrons between the atoms, as in an electride, count as an atom's unless the density has a maximum there."], "values": {"mean_charges_e": {"Ba": 1.38, "Pd": -0.15, "P": -0.38}, "mean_basin_volumes_Å3": {"Ba": 26.0, "Pd": 17.3, "P": 19.6}}, "structure": {"cell": {"a": 4.166, "b": 15.45, "c": 4.176}, "sites": [["Ba", "2a", 0, 0, 0], ["Pd", "4i", 0, 0.3142, 0], ["Pd", "4j", 0, 0.1878, 0.5], ["P", "4j", 0, 0.3808, 0.5]], "relaxed_in": "r²SCAN", "starting_structure": "a calculated one from the Alexandria database"}, "ground_state": {"method": "r²SCAN", "program": "our DFT code", "energy_above_hull_meV_per_atom": 31, "magnetic_order": "none"}, "run_times": {"this_property": ["Our DFT code, r²SCAN single point with Bader charges (7 atoms, 672 k-points): 30 s on 4 vCPUs (AMD EPYC)."]}}